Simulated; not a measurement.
{"formula": "CuMgPtO4", "space_group": "Imma", "property": "phonon spectrum", "method": {"name": "harmonic phonons by finite displacements in r²SCAN", "program": "Our DFT code for the forces and phonopy 4.13 for the dynamical matrices, with our own scripts for the force constants, their interpolation and the sums", "known_error": "In our tests of r²SCAN, 11 of 136 crystals with a measured structure had an imaginary mode, and in 7 crystals whose lowest mode was at 20i to 73i cm⁻¹, VASP's lay within 9 cm⁻¹ of it. Those tests had phonopy's usual interpolation, and not this one, which hasn't been tested against measurement. It's least sure for the softest sound waves, which it can make too stiff or too soft, above all in layers, chains or molecules."}, "notes": ["The force constants are from frozen waves at 6 distinct wavevectors, on a superlattice that is at least 11 Å across.", "The k-mesh stands for a supercell 42 Å across, and not the 48 or more that we aim at in a metal, to keep within our limits on one calculation's memory and time. The softest waves were calculated again with more k-points.", "Its magnetic state has less symmetry than its space group, as has any distortion that comes with it, which can split modes, and where it makes two kinds of one named point, the softer is listed.", "The electrons are smeared by 0.15 eV, which weakens any anomaly that comes from the Fermi surface.", "The zone's boundary is listed only where a wave doubles the cell.", "The k-points can move a metal's low modes far: in our tests a denser mesh raised one by half in one metal, and made a large imaginary one real in another.", "The spectrum is that of this magnetic state, and weak moments that the real metal lacks could hide an instability.", "A negative frequency is an imaginary one.", "Wavevectors q are in the reciprocal axes of the conventional cell.", "The values leave out spin–orbit coupling.", "The remaining notes are on the crystal's structure and ground state.", "r²SCAN binds monovalent Cu in oxides too weakly against divalent Cu and the metal, by about 0.1 eV for each Cu atom in our test against measurement. So it makes Cu₂O unstable against CuO and Cu, though the real one is stable.", "The ground state's band edges weren't searched for again with spin–orbit coupling, so its gap with that may be too wide. The ground state's two gaps alone don't show whether spin–orbit coupling has inverted the bands.", "Without a U, r²SCAN can turn an insulating oxide or halide with moments into a metal.", "r²SCAN can give a metal moments that are too large, or that the real one lacks, and can choose the wrong order."], "caution": "Some of these results are doubtful; see the notes after them.", "structure": {"cell": {"a": 5.967, "b": 5.962, "c": 8.702}, "sites": [["Cu", "4e", 0, 0.25, 0.6475], ["Mg", "4c", 0.25, 0.25, 0.25], ["Pt", "4a", 0, 0, 0], ["O", "8h", 0, 0.0127, 0.2312], ["O", "8i", 0.2305, 0.25, 0.0107]], "relaxed_in": "r²SCAN", "starting_structure": "a calculated one, made by putting other elements into a structure from the Materials Project or the Crystallography Open Database and relaxing it with the learned potential PET-OMat"}, "values": {"has_imaginary_modes": true, "most_imaginary_frequency_cm-1": -19, "most_imaginary_at": "q = (1/2, 0, 1/2)", "highest_frequency_cm-1": 626, "optical_frequencies_at_gamma_cm-1": [47, 83, 132, 156, 161, 162, 178, 185, 191, 263, 276, 285, 317, 322, 333, 344, 357, 407, 431, 434, 437, 460, 465, 480, 482, 489, 509, 518, 525, 529, 535, 548, 554, 560, 562, 566, 587, 614, 618], "frequencies_at_zone_boundary_cm-1": {"q = (1/2, 0, 1/2)": [-19, 54, 72, 92, 125, 129, 138, 160, 169, 172, 192, 253, 263, 277, 292, 311, 311, 352, 362, 371, 399, 407, 429, 438, 458, 471, 489, 493, 495, 505, 511, 527, 528, 529, 532, 542, 548, 563, 583, 588, 616, 624], "q = (0, 1/2, 1/2)": [29, 57, 70, 88, 106, 118, 147, 155, 159, 180, 186, 190, 219, 270, 298, 304, 320, 330, 382, 404, 408, 423, 441, 450, 453, 455, 463, 478, 484, 500, 502, 504, 540, 548, 554, 557, 578, 585, 591, 599, 605, 610], "q = (0, 0, 1)": [49, 58, 62, 113, 116, 131, 132, 151, 157, 177, 181, 205, 253, 266, 279, 289, 333, 345, 396, 410, 423, 434, 435, 438, 440, 449, 461, 467, 483, 508, 515, 526, 528, 543, 547, 560, 562, 566, 572, 580, 609, 617], "q = (1/2, 1/2, 0)": [65, 65, 97, 102, 116, 116, 161, 161, 168, 170, 201, 202, 260, 262, 288, 289, 332, 332, 383, 384, 416, 418, 431, 434, 459, 466, 480, 481, 495, 496, 502, 508, 532, 532, 562, 563, 570, 572, 590, 592, 606, 608]}, "dispersion_cm-1": {"(ζ, 0, 0)": {"ζ = 0": [0, 0, 0, 47, 83, 132, 156, 161, 162, 178, 185, 191, 263, 276, 285, 317, 322, 333, 344, 357, 407, 431, 434, 437, 460, 465, 480, 482, 489, 509, 518, 525, 529, 535, 548, 554, 560, 562, 566, 587, 614, 618], "ζ = 1/3*": [-32, 55, 76, 76, 89, 137, 140, 160, 164, 179, 192, 232, 258, 292, 297, 297, 319, 349, 354, 378, 386, 400, 439, 448, 461, 473, 482, 487, 492, 505, 517, 519, 529, 538, 540, 548, 551, 565, 570, 586, 611, 624], "ζ = 1/2*": [-25, 67, 85, 86, 107, 126, 143, 161, 166, 181, 192, 247, 265, 270, 292, 311, 332, 334, 372, 381, 389, 396, 435, 450, 457, 467, 479, 496, 499, 504, 511, 525, 529, 531, 538, 547, 551, 565, 572, 585, 609, 626], "ζ = 1": [49, 58, 62, 113, 116, 131, 132, 151, 157, 177, 181, 205, 253, 266, 279, 289, 333, 345, 396, 410, 423, 434, 435, 438, 440, 449, 461, 467, 483, 508, 515, 526, 528, 543, 547, 560, 562, 566, 572, 580, 609, 617]}, "(0, ζ, 0)": {"ζ = 0": [0, 0, 0, 47, 83, 132, 156, 161, 162, 178, 185, 191, 263, 276, 285, 317, 322, 333, 344, 357, 407, 431, 434, 437, 460, 465, 480, 482, 489, 509, 518, 525, 529, 535, 548, 554, 560, 562, 566, 587, 614, 618], "ζ = 1/4*": [-27, 34, 53, 78, 86, 130, 145, 161, 173, 175, 181, 187, 243, 276, 294, 317, 319, 336, 345, 372, 417, 428, 433, 438, 461, 471, 473, 475, 482, 511, 520, 524, 524, 540, 549, 550, 560, 573, 578, 596, 608, 616], "ζ = 1/2*": [26, 68, 70, 73, 116, 126, 156, 157, 160, 165, 174, 210, 211, 272, 295, 311, 321, 334, 371, 403, 415, 421, 442, 448, 455, 458, 463, 473, 490, 497, 507, 509, 539, 548, 550, 551, 578, 584, 588, 593, 608, 612], "ζ = 1": [49, 58, 62, 113, 116, 131, 132, 151, 157, 177, 181, 205, 253, 266, 279, 289, 333, 345, 396, 410, 423, 434, 435, 438, 440, 449, 461, 467, 483, 508, 515, 526, 528, 543, 547, 560, 562, 566, 572, 580, 609, 617]}, "(0, 0, ζ)": {"ζ = 0": [0, 0, 0, 47, 83, 132, 156, 161, 162, 178, 185, 191, 263, 276, 285, 317, 322, 333, 344, 357, 407, 431, 434, 437, 460, 465, 480, 482, 489, 509, 518, 525, 529, 535, 548, 554, 560, 562, 566, 587, 614, 618], "ζ = 1/2*": [37, 50, 60, 88, 99, 130, 148, 154, 162, 175, 176, 190, 259, 266, 297, 307, 318, 339, 368, 392, 417, 430, 431, 437, 456, 463, 470, 472, 488, 507, 515, 525, 527, 540, 545, 553, 559, 570, 577, 583, 612, 617], "ζ = 1": [49, 58, 62, 113, 116, 131, 132, 151, 157, 177, 181, 205, 253, 266, 279, 289, 333, 345, 396, 410, 423, 434, 435, 438, 440, 449, 461, 467, 483, 508, 515, 526, 528, 543, 547, 560, 562, 566, 572, 580, 609, 617]}}, "density_of_states": {"bin_width_cm-1": 40, "percent_of_modes": [1, 6, 5, 7, 8, 2, 4, 6, 4, 4, 8, 10, 11, 10, 10, 5], "percent_imaginary": 0.2}, "mean_frequency_cm-1": null, "zero_point_energy_meV_per_atom": null, "vibrational_entropy_J_per_K_mol_atoms": null, "isochoric_heat_capacity_J_per_K_mol_atoms": null}, "ground_state": {"method": "r²SCAN", "program": "our DFT code", "energy_above_hull_meV_per_atom": 72, "magnetic_order": "antiferromagnetic"}, "notes_on_the_results": {"notes": ["For the interpolation, each force constant is shared among its pair's periodic images, with weights that fall as the seventh power of their distance, and the shares are then adjusted to meet Born and Huang's conditions of rotational invariance and zero stress. That leaves the modes at the superlattice's own wavevectors as they were calculated.", "There are imaginary modes at 1 of the 6 wavevectors that were calculated. The lowest calculated mode is 19i cm⁻¹ at q = (1/2, 0, 1/2). It has 68% of its kinetic energy on Pt and 19% on O, and moves the atoms mostly along b. O moves furthest. So in r²SCAN the crystal would distort at 0 K, but that functional can invent such a mode in a magnetic metal. In our test it gave a stable ferromagnet (hcp Co) a mode of about 250i cm⁻¹ in two codes, where PBEsol has a real one at 266 cm⁻¹. The interpolation between the waves goes down to 32i cm⁻¹, which may be its own error.", "The sums over the modes don't count as values, since they need every mode to be real. With every imaginary mode, which is 0.2% of all, taken as a real one of the same size, the sums over the zone give a mean frequency of 366 cm⁻¹, a zero-point energy of 68.1 meV per atom, and at 298 K an entropy of 18.9 and a heat capacity of 18.8 J/(K·mol of atoms).", "It's calculated as a metal, without LO–TO splitting, so if the real crystal has a gap, the top of each band of modes may be too low.", "The forces are those of its calculated antiferromagnetic order at 0 K.", "The dispersion's lines are in the reciprocal axes of the conventional cell, and run from Γ up to the wave that doubles the primitive cell. A point with * is interpolated, which is least sure for the lowest branches, and can make a real mode imaginary, or an imaginary one real. A mode with * that lies below the lowest calculated one may be the interpolation's own error. The moments make some equivalent directions unlike. Each line is only one of those, and its indices don't say which. Here the interpolation may well make the lowest modes too soft.", "The remaining notes are on the crystal's structure and ground state.", "Started from a learned potential's guess instead, DFT relaxes the crystal into another form, with space group Imma and 10.74 Å³ per atom, which is 14 meV per atom lower, and which the energy above the hull doesn't count."]}, "run_times": {"this_property": ["Our DFT code, r²SCAN single point, 138 runs (spin-polarised): from 44 s (28 atoms, 192 k-points) to 20 min (56 atoms, 240 k-points) on 16 vCPUs (AMD EPYC), summing to 7.8 h.", "Our DFT code, r²SCAN single point, 36 runs (56 atoms, 240 k-points, spin-polarised): 4.2 to 7.4 min each on 32 vCPUs (AMD EPYC), summing to 3.2 h.", "phonopy, phonon spectrum and thermal properties from given force constants (14 atoms): 3 s on 4 vCPUs (AMD EPYC).", "phonopy, phonon spectrum and thermal properties from given force constants (14 atoms): 9 s on 1 vCPU (Intel Xeon).", "phonopy, phonon density of states from given force constants (14 atoms): 3 s on 1 vCPU (Intel Xeon).", "phonopy, phonon dispersion from given force constants (14 atoms): 1 s on 1 vCPU (Intel Xeon).", "Together these used 225 vCPU-hours."]}}